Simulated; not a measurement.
{"formula": "Ni2Rh5Pt2", "space_group": "C2/m", "property": "magnetocrystalline anisotropy and orbital moments", "method": {"name": "r²SCAN with spin–orbit coupling, in the projected form, by second variation, summed by tetrahedra, without the spins' canting", "program": "dft", "known_error": "On 20 ferromagnetic metals in our tests, given their measured structures and orders, it had the measured easy direction for 16 and the anisotropy constant within a factor of two for 10, but another order can reverse its sign. r²SCAN has no unique form for spins that can tilt. On 60 random magnets with small cells, in the DFT code but with smearing, older PAW data and coarser k-meshes, the spin–orbit part in its multicollinear form, which we trust less, differed from the projected form's by a median of 21%, and had the other sign for 6."}, "notes": ["The anisotropy field is 2K/M, the magnetic hardness is √(K/μ₀M²), and the bound on the energy product is for a coercivity as large as that field.", "With so heavy an element, second variation can be a third off a self-consistent result.", "The anisotropy is for 0 K, and includes the dipolar energy. We haven't tested the orbital moments against measurements.", "An element's sites are numbered as they come in the structure.", "The remaining notes are on the crystal's structure and ground state.", "The magnetic orders were compared without spin–orbit coupling, which is strong on Rh, and can change which is lowest.", "r²SCAN can give a metal moments that are too large, or that the real one lacks, and can choose the wrong order."], "structure": {"cell": {"a": 11.407, "b": 3.77, "c": 6.005, "beta": 108.69}, "sites": [["Ni", "4i", 0.4439, 0, 0.67], ["Rh", "2a", 0, 0, 0], ["Rh", "4i", 0.2201, 0, 0.3324], ["Rh", "4i", 0.3354, 0, 0.9975], ["Pt", "4i", 0.1092, 0, 0.6637]], "relaxed_in": "r²SCAN", "starting_structure": "a calculated one from the Alexandria database"}, "values": {"anisotropy_constant_MJ_per_m3": 2.8, "anisotropy_energy_meV_per_magnetic_atom": 0.3, "easy_axis": "b", "hard_axis": "[−0.07 0 1]", "direction_is_clear_of_the_k_point_error": true, "anisotropy_field_T": 12, "magnetic_hardness_parameter": 3.24, "bound_on_the_energy_product_kJ_per_m3": 67, "spin_magnetisation_T": 0.58, "orbital_moments_μB": {"spins along b": {"Ni": 0.053, "Rh1": 0.051, "Rh2": 0.048, "Rh3": 0.044, "Pt": 0.055}, "spins along [1 0 0.83]": {"Ni": 0.05, "Rh1": 0.053, "Rh2": 0.033, "Rh3": 0.046, "Pt": 0.078}}}, "ground_state": {"method": "r²SCAN", "program": "dft", "energy_above_hull_meV_per_atom": 41, "magnetic_order": "ferromagnetic"}, "notes_on_the_results": {"notes": ["Spin–orbit coupling is added to the collinear state by second variation. In r²SCAN the spin moments within atomic spheres are Ni 1.05, Rh1 0.70, Rh2 0.70, Rh3 0.73, Pt 0.35 μB. The magnetic atoms are taken to be those of Ni, Rh1, Rh2 and Rh3.", "The easiest direction is b. Spins along [1 0 0.83] cost 0.305 meV per magnetic atom more, and along [−0.07 0 1], the hardest, 0.503. The barrier between the first two is K = 2.80 MJ/m³, to within about 0.39 from the k-points and how they are summed.", "In meV per magnetic atom, the energy along [1 0 0.83] less that along b is made of +0.219 from spin–orbit coupling in second variation with smearing, +0.086 from removing the smearing and +0.000 from the dipolar fields between the atoms (without a sample's shape). Half the change in each element's spin–orbit energy is Ni +0.065, Rh −0.093, Pt +0.181. That splits what two elements cause together equally between them, and would add up to the first part if second order were exact.", "Orbital moments are means over a site's atoms, projected on orthogonalised (Löwdin) atomic orbitals, in second variation, and positive where parallel to the atom's spin.", "The dipolar part is summed over the spin density of the run without spin–orbit coupling. It leaves out each atom's field on itself, taking an atom to be all the points that lie nearest to it.", "In its projected form, r²SCAN sees the spin density only along the direction that is being tested, so a tilt of the spins away from that direction has no exchange field. Symmetry lets the spins cant when they lie along some of these directions. The projected form leaves out the energy of that canting, which can exceed the whole anisotropy, and reverse its sign.", "The finest k-mesh has 9,720 points. The directions' energies are summed on it by tetrahedra, which have no smearing but converge more slowly with the k-mesh. The density, the spin and orbital moments and the elements' shares have a Gaussian smearing of 0.1 eV. The PAW data and the cutoff, of 627 eV, are the defaults of the DFT code."]}, "run_times": {"this_property": ["r²SCAN single point (9 atoms, 360 k-points, spin-polarised): 61 s on 8 vCPUs (Intel Xeon).", "NumPy and SciPy, dipolar sum over the spin density: 6 s on 8 vCPUs (Intel Xeon).", "r²SCAN single point with force-theorem magnetic anisotropy, continued from the converged state, 2 runs (9 atoms, 360 k-points, spin-polarised): 15 min (2,880-point k-mesh for the non-self-consistent bands) and 15 min (9,720-point k-mesh for the non-self-consistent bands) on 8 vCPUs (Intel Xeon).", "Together these used 4.1 vCPU-hours."]}}